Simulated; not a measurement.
{"formula": "HfBi", "space_group": "Pmmn", "property": "orbital make-up of the electronic states", "method": {"name": "r²SCAN+rVV10, with Löwdin's projections of the states", "program": "our DFT code", "known_error": "In our tests on 61 crystals, our DFT code and VASP agreed within 0.05 eV on a centre and 1 point on a share nine times in ten, but another choice of orbitals often changes a share by 10 to 60% of itself, and typically moves a centre by 0.1 eV, or by 0.3 for an early metal's d and 0.7 for a metal's p."}, "notes": ["Our DFT code projects the states on free atoms' orbitals, made orthogonal by Löwdin's method, and our own script averages over energy, so counts and shares are approximate.", "A shell's centre is the mean energy of the middle 80% of its filled states, over all its element's atoms, and its marks are the means around their 10% and 90% points. Its count includes its share of the bonds, so a formally empty shell has one too.", "Energies are from the Fermi level, and states are counted down to −17 eV. A shell may have gaps between its marks, so its centre is a mean and needn't be a level. Weight in a distant band can pull a mark far out, and the centre too.", "Densities of states are of both spins, and are converged to about 5%, except beside narrow peaks and in dips. Those at the Fermi level are averaged over about 0.1 eV, so beside a steep edge they take in its tail.", "The rest of the states lies in shells that aren't named, such as most elements' outer s, or in no orbital, as between the atoms. Most metals' empty p shells aren't projected on, so their neighbours' counts and shares take in part of that weight.", "These states are calculated without spin–orbit coupling, which would split Bi 6p and Hf 5d."], "values": {"filled_shells": {"Hf 5d": {"electrons_per_atom": 3.0, "centre_eV": -1.77, "lower_mark_eV": -5.9, "upper_mark_eV": -0.5}, "Bi 6s": {"electrons_per_atom": 1.8, "centre_eV": -10.83, "lower_mark_eV": -12.0, "upper_mark_eV": -5.8}, "Bi 6p": {"electrons_per_atom": 3.4, "centre_eV": -2.65, "lower_mark_eV": -4.9, "upper_mark_eV": -0.9}}, "states_at_the_fermi_level_per_eV_per_atom": 0.38, "mean_states_per_eV_per_atom_in_ranges_from_the_fermi_level": {"−1.5 to 0 eV": 0.8, "−0.3 to 0 eV": 0.43, "0 to 0.3 eV": 0.4, "0 to 1.5 eV": 0.48}, "shares_at_the_fermi_level_percent": {"Hf 5d": 62, "Bi 6p": 30, "Bi 6s": 4, "the rest": 4}, "states_at_the_fermi_level_per_eV_per_atom_of_its_element": {"Hf 5d": 0.47, "Bi 6s": 0.029, "Bi 6p": 0.23}}, "structure": {"origin_choice": 2, "cell": {"a": 3.41, "b": 4.008, "c": 7.862}, "sites": [["Hf", "2a", 0.25, 0.25, 0.1072], ["Bi", "2a", 0.25, 0.25, 0.6979]], "relaxed_in": "r²SCAN+rVV10", "starting_structure": "a calculated one from the Alexandria database"}, "ground_state": {"method": "r²SCAN+rVV10", "program": "our DFT code", "energy_above_hull_meV_per_atom": 30, "magnetic_order": "none"}, "notes_on_the_results": {"notes": ["Within 1.5 eV of the Fermi level the density of states, per eV and atom and averaged over about 0.1 eV, is highest (1.58) at −0.70 eV. It stays above half of that from −0.97 to −0.53 eV. Within 1.5 eV of the Fermi level it is lowest (0.37) at +0.75 eV.", "The remaining notes are on the crystal's structure and ground state.", "The crystal lies 30 meV per atom above another structure of this formula, one from the Materials Project in space group Cmcm."]}, "run_times": {"this_property": ["Our DFT code, r²SCAN+rVV10 single point with density of states (4 atoms, 450 k-points, 2,736-point k-mesh for the density of states): 14 s on 16 vCPUs (AMD EPYC)."]}}